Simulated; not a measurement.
{"formula": "AgGeF5", "space_group": "C2/c", "property": "band gap", "method": {"name": "HSE06, without phonons or spin–orbit coupling, but for the values that name the coupling", "program": "dft"}, "notes": ["Coordinates of k are in the reciprocal axes of the conventional cell."], "caution": "The crystal's structure or ground state is in some doubt; see the notes after the results.", "structure": {"cell": {"a": 8.733, "b": 6.578, "c": 7.497, "beta": 112.84}, "sites": [["Ag", "4e", 0, 0.478, 0.25], ["Ge", "4a", 0, 0, 0], ["F", "4e", 0, 0.0503, 0.25], ["F", "8f", 0.0639, 0.2563, -0.0023], ["F", "8f", 0.2082, 0.079, 0.6064]], "relaxed_in": "r²SCAN", "starting_structure": "a calculated one from the Open Quantum Materials Database"}, "values": {"band_gap_eV": 4.12, "gap_type": "indirect, but nearly direct", "valence_top_at": "zone-boundary point k = (0.5, 0.5, 0)", "conduction_bottom_at": "Γ", "least_direct_gap_eV": 4.14, "least_direct_gap_at": "Γ", "band_gap_with_spin_orbit_eV": 4.03}, "ground_state": {"method": "r²SCAN", "program": "dft", "energy_above_hull_meV_per_atom": 18, "band_gap_eV": 2.57, "magnetic_order": "none"}, "notes_on_the_results": {"notes": ["The gap with spin–orbit coupling is HSE06's, less the 0.09 eV that the coupling takes from the gap in r²SCAN on this structure.", "The remaining notes are on the crystal's structure and ground state.", "The crystal lies 18 meV per atom above another structure of this formula, one from Alexandria in space group C2/c too but with its atoms arranged differently."], "on_the_method": {"known_error": "In our tests on ten ionic halides to which it gave 4 to 6 eV, HSE06 was 1.1 to 2.6 eV narrower than the measured band gap."}}, "run_times": {"this_property": ["HSE06 single point with band energies (14 atoms, 48 k-points, bands at 5 k-points): 19 s on 16 vCPUs (AMD EPYC).", "r²SCAN+SOC single point with band energies (14 atoms, 48 k-points, with a search for the band edges over many further k-points): 13 s on 16 vCPUs (AMD EPYC).", "Together these used 8.5 vCPU-minutes.", "Of these, the runs added for a study of the band edges with spin–orbit coupling (methods run: r²SCAN+SOC) used 3.5 vCPU-minutes.", "A calculation may also rest on runs that weren't added for it."]}}